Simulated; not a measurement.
{"formula": "LiNiPO4", "space_group": "Cmcm", "property": "band gap and magnetic moments under pressure", "method": {"name": "r²SCAN+U (U = 2.4 eV on Ni), from cells of slightly less and more volume with the shape and atoms relaxed, at 0 K", "program": "dft", "known_error": "In our tests of r²SCAN on nine mostly stiff crystals without moments, the gap's dE/d ln V was on average 1.0 eV from the measured one and its dE/dP 7 meV per GPa, though a soft crystal's error per GPa can be many times that, and those tests say nothing of a magnet's slopes."}, "notes": ["The remaining notes are on the crystal's structure and ground state.", "The measured crystal that matches it was made under high pressure, and may be only metastable at normal pressure.", "In our tests on oxides of divalent Mn or Ni, the gap in r²SCAN with a U was mostly too narrow, by up to 1.8 eV.", "r²SCAN+U can choose the wrong magnetic order, or give one to a crystal that really has none."], "values": {"gap_slope_with_pressure_meV_per_GPa": 22.5, "gap_slope_with_log_volume_eV": -3.01, "least_direct_gap_slope_with_log_volume_eV": -3.38, "log_moment_slope_with_log_volume": 0.0, "hydrostatic_bulk_modulus_GPa": 134}, "measured": ["Measured on LiNiPO4 (Pnma): bulk modulus 94 GPa (powder, synchrotron XRD in a diamond anvil cell to 39.7 GPa)."], "structure": {"cell": {"a": 5.376, "b": 8.143, "c": 6.11}, "sites": [["Li", "4c", 0, 0.3295, 0.25], ["Ni", "4a", 0, 0, 0], ["P", "4c", 0, 0.6491, 0.25], ["O", "8f", 0, 0.2462, 0.5443], ["O", "8g", 0.2308, 0.531, 0.25]], "relaxed_in": "r²SCAN+U (U = 2.4 eV on Ni)", "starting_structure": "a measured one from the Crystallography Open Database"}, "ground_state": {"method": "r²SCAN+U", "program": "dft", "energy_above_hull_meV_per_atom": 0, "band_gap_eV": 3.8, "magnetic_order": "antiferromagnetic"}, "notes_on_the_results": {"notes": ["With 2% less and more volume (steps of 0.02 in ln V), and the shape and atoms relaxed, in the same magnetic order, the pressure changes by +2.81 and −2.55 GPa, which is a bulk modulus of 134 GPa. Each 1% of volume changes a by 0.32%, b by 0.30% and c by 0.38%.", "The r²SCAN+U gap changes by +58 meV when squeezed and by −62 meV when stretched, so dE/d ln V is −3.01 eV and dE/dP is 22.5 meV per GPa.", "The least direct gap changes by +66 meV when squeezed and by −70 meV when stretched, so its dE/d ln V is −3.38 eV and its dE/dP is 25.2 meV per GPa.", "The integral of the spin density's size, which is 0.29 μB per atom, changes by 0.00% when squeezed and by 0.00% when stretched, so d ln m/d ln V is 0.00."]}, "run_times": {"this_property": ["r²SCAN+U relaxation in a fixed cell, 6 runs (28 atoms, 144 k-points, spin-polarised): from 26 s (3 steps) to 42 s (5 steps) on 16 vCPUs (AMD EPYC), summing to 3.2 min.", "r²SCAN+U single point with band energies, 3 runs (28 atoms, 144 k-points, bands at 48 k-points, spin-polarised): 19 to 28 s each on 16 vCPUs (AMD EPYC), summing to 73 s.", "Together these used 70 vCPU-minutes."]}}